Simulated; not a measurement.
{"formula": "PbTiSiO5", "space_group": "C2/c", "property": "effective masses", "method": {"name": "r²SCAN without spin–orbit coupling or phonons, as the bare bands' conductivity masses, averaged over each edge's carriers at 300 K", "program": "The DFT code and BoltzTraP2 26.3.1", "known_error": "In our tests against HSE06 with spin–orbit coupling, r²SCAN's mean masses were 8% off for the electrons of 12 semiconductors and 13% off for the holes of nine, which were mostly too light."}, "notes": ["A carrier's mass is the harmonic mean over directions.", "The distance to the next band is the least at one k-point, among the states within 0.1 eV of the edge.", "Spin–orbit coupling on its heavy atoms can change the masses markedly.", "Coordinates of k are in the reciprocal axes of the conventional cell.", "The remaining notes are on the crystal's structure and ground state.", "The gap in r²SCAN is typically 20 to 30% too narrow, by our tests."], "structure": {"cell": {"a": 6.776, "b": 8.976, "c": 7.178, "beta": 114.37}, "sites": [["Pb", "4e", 0, 0.326, 0.25], ["Ti", "4a", 0, 0, 0], ["Si", "4e", 0, 0.685, 0.25], ["O", "4e", 0, 0.0608, 0.25], ["O", "8f", 0.0889, 0.2082, 0.6137], ["O", "8f", 0.194, 0.4237, 0.9019]], "relaxed_in": "r²SCAN", "starting_structure": "a calculated one from the Alexandria database"}, "values": {"electron_mass_mₑ": 2.3, "electron_masses_by_direction_mₑ": {"at 2° from c": 0.85, "at 2° from the normal to the bc plane": 14, "along b": 21}, "electron_density_of_states_mass_mₑ": 6.2, "effective_density_of_conduction_states_at_300_K_per_cm3": 3.9e+20, "conduction_bottom_at": "zone-boundary point k = (0.5, 0.5, 0)", "distance_to_the_next_conduction_band_eV": 0.02, "hole_mass_mₑ": 1.0, "hole_masses_by_direction_mₑ": {"along b": 0.65, "at 10° from [101]": 1.2, "at 6° from [10−1]": 1.8}, "hole_density_of_states_mass_mₑ": 1.1, "effective_density_of_valence_states_at_300_K_per_cm3": 2.8e+19, "valence_top_at": "Γ", "distance_to_the_next_valence_band_eV": 0.98}, "ground_state": {"method": "r²SCAN", "program": "dft", "energy_above_hull_meV_per_atom": 20, "magnetic_order": "none"}, "run_times": {"this_property": ["r²SCAN single point with band energies, 5 runs (16 atoms, 48 k-points): from 8 s (bands at 86 k-points) to 26 s (bands at 320 k-points) on 16 vCPUs (Intel Xeon), summing to 80 s.", "BoltzTraP2, band interpolation and Boltzmann transport (16 atoms, 5 bands, 613 irreducible k-points): 6 s on 4 vCPUs (AMD EPYC).", "Together these used 22 vCPU-minutes."]}}